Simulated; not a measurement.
{"formula": "AlCr2VS6", "space_group": "R3", "property": "electric field gradients and quadrupole couplings", "method": {"name": "r²SCAN", "program": "dft", "known_error": "In our tests on 74 crystals, none a known magnet or with a U, 83 quadrupole couplings lay typically 10% from the measured ones, but small ones can be far off, and in four salts with nearly degenerate d orbitals Fe's Mössbauer splittings were mostly 1.6 to 3 times too large."}, "notes": ["The gradients are for atoms at rest. Vzz is the tensor's principal value of largest size. A coupling is the size of eQVzz/h, for the isotope's tabulated quadrupole moment Q (Stone, IAEA, INDC(NDS)-0833, 2021). A site's number counts its element's sites in the structure's order.", "The gradients are those of the magnetic state, whose order, uneven filling of the orbitals or slight distortion can give a site a gradient or an asymmetry that the structure's symmetry forbids. Where it makes a site's atoms differ, the largest is given. An NQR line leaves out the hyperfine field of that order, which would split it.", "The remaining notes are on the crystal's structure and ground state.", "r²SCAN can choose the wrong magnetic order, or give one to a crystal that really has none."], "caution": "Some of these results are doubtful; see the notes after them.", "structure": {"cell": {"a": 6.058, "c": 16.298}, "sites": [["Al", "3a", 0, 0, 0], ["Cr", "3a", 0, 0, 0.1912], ["Cr", "3a", 0, 0, 0.6919], ["V", "3a", 0, 0, 0.5028], ["S", "9b", 0.0008, 0.6916, 0.0952], ["S", "9b", 0.0215, 0.3548, 0.2632]], "relaxed_in": "r²SCAN", "starting_structure": "a calculated one from the Alexandria database"}, "values": {"sites": {"Al": {"Vzz_1e21_V_per_m2": 0.2, "asymmetry": 0.0, "Vzz_axis": "along c", "isotope": "27Al", "quadrupole_coupling_size_MHz": 0.713, "highest_NQR_line_MHz": 0.214}, "Cr1": {"Vzz_1e21_V_per_m2": -0.055, "asymmetry": 0.0, "isotope": "53Cr", "quadrupole_coupling_size_MHz": 0.2, "highest_NQR_line_MHz": 0.1}, "Cr2": {"Vzz_1e21_V_per_m2": 0.194, "asymmetry": 0.0, "isotope": "53Cr", "quadrupole_coupling_size_MHz": 0.703, "highest_NQR_line_MHz": 0.352}, "V": {"Vzz_1e21_V_per_m2": 7.01, "asymmetry": 0.0, "isotope": "51V", "quadrupole_coupling_size_MHz": 8.81, "highest_NQR_line_MHz": 1.89}, "S1": {"Vzz_1e21_V_per_m2": -4.15, "asymmetry": 0.9, "isotope": "33S", "quadrupole_coupling_size_MHz": 6.97, "highest_NQR_line_MHz": 3.92}, "S2": {"Vzz_1e21_V_per_m2": -5.37, "asymmetry": 0.35, "isotope": "33S", "quadrupole_coupling_size_MHz": 9.01, "highest_NQR_line_MHz": 4.6}}}, "ground_state": {"method": "r²SCAN", "program": "dft", "energy_above_hull_meV_per_atom": 49, "magnetic_order": "ferromagnetic"}, "notes_on_the_results": {"notes": ["By Löwdin's projections, Al's p orbital along the axis of Vzz holds 0.58 electrons, and the two across it 0.58 each on average. These counts move charge from anions to cations, so they compare only between sites with like neighbours, and to about 0.03 electron. In our tests an imbalance of under 0.2 electron followed the gradient poorly.", "Where the asymmetry is near 1, Vzz's sign and axis say little.", "The remaining notes are on the crystal's structure and ground state.", "Without a U, the gap in r²SCAN of a compound with moments on an open d shell can be several times too narrow."]}, "run_times": {"this_property": ["r²SCAN single point with electric field gradients (10 atoms, 6×6×6 k-mesh, spin-polarised): 51 s on 4 vCPUs (AMD EPYC).", "r²SCAN single point (10 atoms, 6×6×6 k-mesh, spin-polarised): 45 s on 4 vCPUs (AMD EPYC).", "Together these used 6.4 vCPU-minutes."]}}